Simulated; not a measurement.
{"formula": "WCoPt2", "space_group": "I4/mmm", "property": "magnetocrystalline anisotropy and orbital moments", "method": {"name": "r²SCAN with spin–orbit coupling, in the projected form, by second variation, summed by tetrahedra", "program": "dft", "known_error": "On 20 ferromagnetic metals in our tests, given their measured structures and orders, it had the measured easy direction for 16 and the anisotropy constant within a factor of two for 10, but another order can reverse its sign. r²SCAN has no unique form for spins that can tilt. On 60 random magnets with small cells, in the DFT code but with smearing, older PAW data and coarser k-meshes, the spin–orbit part in its multicollinear form, which we trust less, differed from the projected form's by a median of 21%, and had the other sign for 6. In the projected form, second variation came within 10% of self-consistent runs for 56 of the 58 of those that had both."}, "notes": ["In the calculated order, spins are opposed in half of the Co–Co pairs at 3.80 Å and in half at 4.77 Å. The real crystal's pattern can be another.", "With so heavy an element, second variation can be a third off a self-consistent result.", "The anisotropy is for 0 K, and includes the dipolar energy. We haven't tested the orbital moments against measurements.", "The remaining notes are on the crystal's structure and ground state.", "r²SCAN puts the magnetic metals Cr, Fe and Co too low in energy beside many of their compounds, so one that has been made can seem unstable, most of all where that element is among its competing phases.", "r²SCAN can give a metal moments that are too large, or that the real one lacks, and can choose the wrong order."], "caution": "The crystal's structure or ground state is in some doubt; see the notes after the results.", "structure": {"cell": {"a": 3.802, "c": 7.876}, "sites": [["W", "2a", 0, 0, 0], ["Co", "2b", 0, 0, 0.5], ["Pt", "4d", 0, 0.5, 0.25]], "relaxed_in": "r²SCAN", "starting_structure": "a calculated one from the Alexandria database"}, "values": {"anisotropy_constant_MJ_per_m3": 2.23, "anisotropy_energy_meV_per_magnetic_atom": 0.79, "easy_axis": "[0 −0.03 1]", "hard_axis": "a", "direction_is_clear_of_the_k_point_error": true, "orbital_moments_μB": {"spins along [0 −0.03 1]": {"Co": 0.088, "Pt": 0.0}, "spins along [0 1 0.01]": {"Co": 0.059, "Pt": 0.005}}}, "ground_state": {"method": "r²SCAN", "program": "dft", "energy_above_hull_meV_per_atom": 105, "magnetic_order": "antiferromagnetic"}, "notes_on_the_results": {"notes": ["Spin–orbit coupling is added to the collinear state by second variation. In r²SCAN the spin moments within atomic spheres are Co ±1.72 μB.", "The easiest direction is [0 −0.03 1]. Spins along [0 1 0.01] cost 0.79 meV per magnetic atom more, and along a, the hardest, 1.20. The barrier between the first two is K = 2.23 MJ/m³, to within about 0.12 from the k-points and how they are summed. The order has less symmetry than the crystal, and this is for the domain whose spins are reversed by the shortest step along b and kept by that along a.", "In meV per magnetic atom, the energy along [0 1 0.01] less that along [0 −0.03 1] is made of +0.71 from spin–orbit coupling in second variation with smearing, +0.07 from removing the smearing and +0.01 from the dipolar fields between the atoms (without a sample's shape). Half the change in each element's spin–orbit energy is W +0.61, Co −0.11, Pt +0.31. That splits what two elements cause together equally between them, and would add up to the first part if second order were exact.", "Orbital moments are means over a site's atoms, projected on orthogonalised (Löwdin) atomic orbitals, in second variation, and positive where parallel to the atom's spin.", "The dipolar part is summed over the spin density of the run without spin–orbit coupling. It leaves out each atom's field on itself, taking an atom to be all the points that lie nearest to it.", "In its projected form, r²SCAN sees the spin density only along the direction that is being tested, so a tilt of the spins away from that direction has no exchange field.", "The finest k-mesh has 3,000 points. The directions' energies are summed on it by tetrahedra, which have no smearing but converge more slowly with the k-mesh. The density, the spin and orbital moments and the elements' shares have a Gaussian smearing of 0.1 eV. The PAW data and the cutoff, of 627 eV, are the defaults of the DFT code.", "The remaining notes are on the crystal's structure and ground state.", "In its magnetic order, a distortion strains the crystal by up to 1.2% and shifts atoms by up to 0.01 Å, which is averaged out in the structure that is given."]}, "run_times": {"this_property": ["r²SCAN single point (8 atoms, 375 k-points, spin-polarised): 49 s on 8 vCPUs (Intel Xeon).", "NumPy and SciPy, dipolar sum over the spin density: 3 s on 8 vCPUs (Intel Xeon).", "r²SCAN single point with force-theorem magnetic anisotropy, continued from the converged state (8 atoms, 375 k-points, 3,000-point k-mesh for the non-self-consistent bands, spin-polarised): 5.6 min on 8 vCPUs (Intel Xeon).", "Together these used 51 vCPU-minutes."]}}